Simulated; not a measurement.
{"step": "Ru(dmpd)2* → Ru(dmpd)* + dmpd*", "covered_by": "NH*, 6 in the cell, or 3.8 a nm²", "abbreviations": {"dmpd": "2,4-dimethylpentadienyl, C7H11"}, "face": "Ru(0001)", "about": "Part of a network of reactions for the thermal atomic layer deposition of Ru on itself. The slab was cut from the crystal at rev-vdW-DF2's lattice (a = 2.711, c = 4.276 Å), and is 6.4 Å thick, with its lowest 50% of atoms held. In rev-vdW-DF2's tests of this slab with Cl, CO and an adatom, a finer k-mesh than the energies' moved an energy of adsorption by up to 0.01 eV (0.5%), a wider cell (where the site was the same) by 0.01 eV (0.6%), and more held layers by 0.07 eV (3.3%), where the percentages are of those energies' mean size.", "method": "Plane-wave PAW DFT in our DFT code. rev-vdW-DF2 made the structures and vibrations, from starts that learned potentials proposed, and r²SCAN+rVV10, optB88-vdW and RPBE are single points on those structures. optB88-vdW is close kin to rev-vdW-DF2, so their agreement shows little. RPBE has no dispersion, so it binds large fragments too weakly, to the slab and to each other. A star marks what is adsorbed. Energies are electronic, with no zero-point energy unless they say so. PET-MAD ran with D3 dispersion. The slab is Ru100, with its lowest 50 atoms held, in a cell of 1.59 nm² by 27.5 Å, with a dipole correction. Its k-mesh is 2×2 shifted for structures and 3×3 shifted for energies, which are extrapolated from a Gaussian smearing of 0.2 eV. Each energy had a search for lower electronic states. rev-vdW-DF2's also tested for a magnet, and the other methods have spin only where it found one. In a bond or a structure the slab's atoms are marked (s) and the layer's (l), and z is from the slab's highest atom under the layer alone. Atoms count as bonded within 1.22 times the sum of their covalent radii plus 0.1 Å, and hollows of different stacking aren't told apart. Wavenumbers are with the slab held still, so by the reduced mass the stretch of a bond to one of its atoms is too low, by up to about half where that atom is much the lighter. The layer is held still too, so the stretch of a heavy atom's bond to one of its light atoms can be several times too low. The layer's copies are spectators, and whatever the equation names is added to them. Every structure has that same count, which stay whole on the slab but are arranged anew, and its energy is taken against the layer alone, as its own search arranged it, which needn't be the lowest way. What is added can squeeze the spectators into the rest of a small cell, which can cost more than on a wide face at this coverage. Only a metal atom that is added, bare or in a complex, may bond to spectators, and not if one of its ligands is their like. Any other bond to one counts as another species, and so as another step. Whether such a layer would form, or last at a process's temperature, isn't tested here. Each reactant and product is at its lowest found, in a cell of its own with the whole layer. But Ru(dmpd)2* was sought by landing the free molecule, so a lower form may lie behind a barrier. A path may pass through such a form, and the values still count from the given one.", "the_layer_alone_in_rev-vdW-DF2": {"copies_by_their_bonds": {"N to 3 Ru": 6}}, "search": "The learned potential PET-MAD began 32 scans, tried tops in 112 further arrangements of the spectators, and refined the lowest. A further search put DFT's top on the clean face among the spectators. Another search began from a low pose of Ru(dmpd)2* that DFT had relaxed. DFT tried only the lowest few paths, and a lower one may exist. Moves between sites, of the spectators too, are taken to be faster than the step.", "known_errors": ["Against 15 barriers of small molecules on Ru, Rh, Ir and NiAl, derived from measurements (three are those of functionals that match molecular beams, one of them RPBE), the mean absolute error was 0.41 eV (46% of the mean size) in rev-vdW-DF2, 0.50 (55%) in r²SCAN+rVV10, 0.35 (39%) in optB88-vdW and 0.16 (18%) in RPBE. On average rev-vdW-DF2 put the 7 from the gas 0.56 eV (77%) too low, the 5 splittings on the surface 0.29 eV (31%) too low and the 3 recombinations 0.28 eV (22%) too high. In rev-vdW-DF2, 29 differences between them of over 0.2 eV (0.87 on average) were 58% off, and 86% had the right sign. So rev-vdW-DF2 missed our pass mark (0.2 eV and 25%, with differences under 50% off and 85% right in sign). RPBE met it. Trends between faces are barely tested. No measured case had a halogen, a precursor or a large ligand, or was on Mo or a silicide.", "In all 26 whole reactions that were checked against tabulated enthalpies (of metal halides, carbonyls and RuO₄), all four methods put the way from the gaseous precursor to the film too far uphill, by a mean 1.6 to 1.9 eV a molecule (47% to 57% of the mean size). Their spread doesn't show this error, and how it's shared among the steps is unknown.", "That check is of clean faces. Among spectators only two values were checked, water's binding among O on Ru and CO's barrier to burning among O on Rh (with 0.44 of a layer, against the measured 0.5), and the mean absolute error was 0.18 eV (20% of the mean size) in rev-vdW-DF2, 0.33 (37%) in r²SCAN+rVV10, 0.18 (21%) in optB88-vdW and 0.27 (30%) in RPBE. These are too few for a pass.", "A lower arrangement may exist. A fragment that is no step's reactant has seldom had such a start.", "Of 161 random states and tops on covered faces, a search twice as long from another seed found one lower by over 0.1 eV for 29 (18%), by 1.12 eV at most, and only a higher one for 25. It found one for 1 of the 2 that had none.", "In 14 random cases with no spin in the narrower cells, VASP's r²SCAN+rVV10 gave the saddles' heights over their two ends within 0.008 eV of this program's on average (1.0% of their mean size), and 0.04 eV at worst."], "outcome": "On the lowest proposed path DFT couldn't converge this step's saddle, so the barrier is only an estimate, which may be too high or too low. The top is no stationary point: DFT relaxed it with its reacting coordinates held where PET-MAD's path was highest, and with springs on any other bond within the adsorbate that was about to part. Its distances from the slab were held too, as a first relaxation slid away from that point or was otherwise unsound. ", "in_rev-vdW-DF2": {"apart": {"Ru(dmpd)2*": "C to 1 Ru; C to 3 Ru; H to 1 Ru"}, "at_the_top": {"bonds_to_the_slab_Å": {"C20–Ru(s)": [2.16], "C30–Ru(s)": [2.19], "C31–Ru(s)": [2.16, 2.3, 2.31], "H32–Ru(s)": [2.01], "H33–Ru(s)": [2.0]}, "own_bonds_Å": {"Ru1–C2": 2.14, "Ru1–C5": 2.16, "C2–C5": 1.43, "C5–C6": 1.51, "Ru1–C10": 2.22, "C5–C10": 1.44, "Ru1–C12": 2.22, "C10–C12": 1.42, "Ru1–C13": 2.09, "C12–C13": 1.45, "C12–C16": 1.5, "Ru1–C20": 2.3, "Ru1–H21": 1.97, "C20–H21": 1.19, "Ru1–C23": 2.19, "C20–C23": 1.44, "C23–C24": 1.51, "Ru1–C28": 2.33, "C23–C28": 1.41, "C28–C30": 1.48, "C30–C31": 1.48, "C31–H32": 1.17, "C31–H33": 1.15, "C30–C34": 1.53}, "bader_charge_e": -0.4, "bader_charges_e": {"Ru1": 0.63, "C2": -0.11, "C5": -0.08, "C6": 0.02, "C10": -0.11, "C12": -0.06, "C13": -0.09, "C16": 0.01, "C20": -0.27, "C23": -0.05, "C24": 0.03, "C28": -0.12, "C30": -0.06, "C31": -0.33, "C34": 0.01}, "work_function_eV": {"the_layer_alone": 4.18, "with_it": 3.52}, "to_the_nearest_spectators_Å": ["H9–H(l) 2.14", "H19–H(l) 2.54", "H17–N(l) 2.70"]}}, "notes": ["The clean face's top is no saddle.", "In RPBE the reactant lies above the free molecule at this structure, so barriers and rates from that state mean little there."], "doubts": ["The barrier to getting through the layer from the gas has no estimate here, and may be what limits this step."], "run_times": ["a search for a fragment's layers with the learned potential PET-MAD (162 atoms): 2,599 s on 16 vCPUs (AMD EPYC).", "anneals by molecular dynamics, and relaxations with a learned potential, and not DFT (112 atoms): 93 s on one shared H100.", "relaxations with a learned potential, and not DFT (112 atoms): 1 s on one shared H100.", "rev-vdW-DF2 relaxation of a slab in our DFT code, 4 runs (112 atoms): 84 to 139 s each on 16 vCPUs (AMD EPYC).", "rev-vdW-DF2 single point on a slab in our DFT code, with a search for lower electronic states, 4 runs (112 to 149 atoms): 53 to 942 s each on 16 vCPUs (AMD EPYC).", "a search for a fragment's poses with the learned potential PET-MAD (137 atoms): 585 s on 16 vCPUs (AMD EPYC).", "a search for a step's saddles with the learned potential PET-MAD, 4 runs (137 to 149 atoms): 1,935 to 7,128 s each on 16 vCPUs (AMD EPYC, Intel Xeon).", "a search for a fragment's poses among spectators with the learned potential PET-MAD (149 atoms): 697 s on 16 vCPUs (AMD EPYC).", "rev-vdW-DF2 search for a saddle and its ends in our DFT code, with the learned potential PET-MAD choosing the steps, 3 runs (149 atoms): 5,214 to 11,251 s each on 16 vCPUs (AMD EPYC).", "r²SCAN+rVV10 single point on a slab in our DFT code, with a search for lower electronic states, 2 runs (112 to 149 atoms): 317 to 760 s each on 16 vCPUs (AMD EPYC).", "optB88-vdW single point on a slab in our DFT code, with a search for lower electronic states, 2 runs (112 to 149 atoms): 142 to 334 s each on 16 vCPUs (AMD EPYC, Intel Xeon).", "RPBE single point on a slab in our DFT code, with a search for lower electronic states, 2 runs (112 to 149 atoms): 80 to 133 s each on 16 vCPUs (AMD EPYC).", "rev-vdW-DF2 relaxation of a held top in our DFT code, with the learned potential PET-MAD choosing the steps, 2 runs (149 atoms): 168 to 303 s each on 16 vCPUs (AMD EPYC).", "rev-vdW-DF2 force constants of an adsorbate by finite differences in our DFT code, 7 runs (149 atoms): 1,283 to 2,425 s each on 16 vCPUs (AMD EPYC, Intel Xeon)."]}